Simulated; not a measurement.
{"step": "O–H → H on another O, sought towards the channel's middle, in a cell of charge +1", "site": "one of the stack's own O atoms", "place": "1.8 Å into the amorphous HfO₂ from interface 2, amorphous InGaZnO₄ over amorphous HfO₂", "stack": "amorphous HfO₂ on amorphous InGaZnO₄", "series": ["a proton's hop in amorphous HfO₂, towards the channel's middle, in a stack of amorphous HfO₂ on amorphous InGaZnO₄, by its depth at interface 2, amorphous InGaZnO₄ over amorphous HfO₂"], "model": "The clean cell has 260 atoms and is 11.0 × 11.0 Å in the plane. It repeats 14 Å of amorphous InGaZnO₄ and 12 Å of amorphous HfO₂, with no vacuum. The periodic stack has 14 Å of amorphous InGaZnO₄ and 12 Å of amorphous HfO₂, with two abrupt interfaces and no hydrogen. Both glasses were melted and quenched together, with walls to keep their cations from mixing, on the learned potential NEP89, and then annealed on the learned potential PET-MAD, while a restraint kept the layers from polarising along the normal. This one was chosen from 8 that r²SCAN relaxed, by their energies, gaps, built-in fields and odd coordinations. r²SCAN aged it by keeping whichever of 280 local disturbances lowered it, and relaxed its atoms and its period at a fixed area. It is one model of many possible local structures.", "method": "Plane-wave PAW DFT in our DFT code, with waves that fade out about a cutoff of 510 eV and end at 561, the one k-point (¼, ¼, ¼) and 0.01 eV of Gaussian smearing. A model of springs sketched routes for this step, with its possible partners and the sides from which they meet. A learned potential followed those, and proposed 4 routes. The meta-GGA r²SCAN took a single point at each one's top, and relaxed the ends of each, with all atoms free in a fixed lattice. It ran a climbing-image nudged elastic band of five inner images on 1 of them. The screened hybrid HSE06 then relaxed that route's ends and band again. The values in the double range-separated hybrid HISS are single points on HSE06's structures. A charge's periodic images are removed by this study's own solution of Komsa and Pasquarello's model for layered dielectrics. A band edge is the bulk's in the same functional, lined up by the potential in its layer. Every functional's start, top and end were solved with a search for lower electronic states. This is one step at one site of one model, and another mechanism can be lower. The energies have no vibrations, tunnelling or temperature.", "known_errors": "Against 10 measured activation energies of H₂'s reaction with dangling bonds and of the H's loss, with zero-point terms, HSE06 was 0.35 eV off on average (16% of their size). That missed our marks, but beat predicting no change between like cases. The others' mean misses were: HISS 0.36 eV (17%), r²SCAN 0.39 eV (18%). At the Si and Ge of a channel, its barriers counted from H₂ in the gas were on average 0.33 eV too low (21%), and its energies to free an H atom 0.48 eV too high (18%). Some of the measured barriers count from H₂ dissolved in the oxide, which could move that first error by 0.1 eV (6%) either way. Those are all in Si, SiGe, SiC or SiO₂, and no other material's, passivant's or step's energy was checked. In 162 cases drawn at random, a wider search from another seed found a top over 0.1 eV lower in r²SCAN for 11, by up to 1.05 eV (65% of its barrier). In 124 cases, VASP's r²SCAN barrier on the same structures differed by 0.01 eV on average (0.9%).", "notes": ["In r²SCAN another route's end, with the products placed otherwise, lies 0.53 eV under this one's, so the barrier from there is that much higher.", "The two paths differ in whether In39–O204 changes, so some of the functionals' spread may come from that."], "conventions": "The reaction energy is the end's less the start's. Each is this route's own local minimum, with the reactants or the products side by side, and their lowest form can lie well under it. Atoms keep their numbers in the clean stack, but for added ones and the site's own H, which follow those, and z runs across the layers. Each near atom is given in one periodic image, so a bond may cross the cell's edge. An IAO charge is an atom's charge in our DFT code's intrinsic atomic orbitals. This thin cell's gap is wider than the bulk's, so it can hold a carrier on atoms that it would leave in a thick layer.", "bonds_in_HSE06": {"broken": ["In31–O244", "In38–O62", "In39–O204", "Zn53–O67", "O244–H261"], "formed": ["Zn53–O99", "O62–H261", "Hf169–H261", "Hf175–O244"]}, "barrier_eV": {"HSE06": 0.85, "HISS": 0.89, "r²SCAN": 0.86}, "reverse_barrier_eV": {"HSE06": 0.13, "HISS": 0.16, "r²SCAN": 0.12}, "reaction_energy_eV": {"HSE06": 0.72, "HISS": 0.73, "r²SCAN": 0.74}, "agreement_of_the_functionals": {"spread_of_the_barrier": "0.04 eV, or 5% of HSE06's barrier", "all_give_the_reaction_energy_one_sign": true}, "paths": {"HSE06": {"distance_along_it_angstrom": [0.0, 0.8, 1.58, 2.46, 3.09, 3.76, 4.22], "uncorrected_energy_eV": [0.0, 0.06, 0.3, 0.71, 0.75, 0.83, 0.69], "lengths_angstrom": {"In31–O244": [2.39, 2.77, 3.16, 3.21, 3.03, 3.12, 3.29], "In38–O62": [2.21, 2.25, 2.29, 2.4, 2.39, 2.69, 2.78], "In39–O204": [2.49, 2.69, 2.79, 2.8, 2.69, 2.81, 2.84], "Zn53–O67": [2.22, 2.15, 2.14, 2.13, 2.27, 2.61, 2.59], "Zn53–O99": [2.58, 2.96, 3.09, 3.08, 2.63, 2.13, 2.11], "O62–H261": [3.28, 3.13, 2.57, 1.78, 1.56, 1.22, 0.99], "Hf169–H261": [2.87, 2.83, 2.62, 2.27, 2.17, 2.1, 2.19], "Hf175–O244": [2.95, 2.59, 2.38, 2.4, 2.57, 2.48, 2.31], "O244–H261": [0.99, 0.98, 0.96, 0.97, 0.99, 1.17, 1.58]}}, "r²SCAN": {"distance_along_it_angstrom": [0.0, 0.72, 1.45, 2.24, 2.81, 3.5, 3.98], "uncorrected_energy_eV": [0.0, 0.06, 0.28, 0.69, 0.73, 0.84, 0.72], "lengths_angstrom": {"In31–O244": [2.37, 2.77, 3.15, 3.23, 3.05, 3.1, 3.26], "In38–O62": [2.21, 2.25, 2.29, 2.37, 2.39, 2.63, 2.72], "Zn53–O67": [2.16, 2.13, 2.13, 2.13, 2.18, 2.49, 2.48], "Zn53–O99": [2.73, 2.99, 3.07, 3.06, 2.85, 2.22, 2.19], "O62–H261": [3.29, 3.14, 2.57, 1.85, 1.58, 1.22, 1.0], "Hf169–H261": [2.89, 2.84, 2.62, 2.3, 2.18, 2.11, 2.2], "Hf175–O244": [2.95, 2.58, 2.38, 2.38, 2.52, 2.48, 2.32], "O244–H261": [1.0, 0.99, 0.96, 0.97, 1.0, 1.18, 1.6]}}}, "hydrogen's_vibrations_in_r²SCAN": {"moving_atoms_with_all_others_held": ["H261"], "harmonic_modes_per_cm": {"start": [1035, 1097, 2982], "top": ["326i", 1174, 1697], "end": [807, 1344, 2949]}, "zero_point_energy_to_add_eV": {"barrier": {"H": -0.139, "D": -0.098}, "reverse_barrier": {"H": -0.138, "D": -0.098}, "reaction_energy": {"H": -0.001, "D": -0.001}}}, "rates": {"about": "Estimates as (kT/h) exp(−barrier/kT), with any zero-point term above, and with no entropy or tunnelling. They are for atoms that already lie as at that end, so the supply of a reactant isn't in them. A barrier under 0.15 eV has none, nor has a path with no top between its ends, or an end that is held or that lies over a dip. The isotope ratio is from the harmonic partition functions of the modes above. An error of 0.1 eV is a factor of 18 at 125 °C, and of 6 at 400 °C.", "forward at 125 °C": {"log10_per_second": {"HSE06": 3.9, "HISS": 3.4, "r²SCAN": 3.8}, "spread_in_decades": 0.5, "rate_over_that_with_D_for_every_moving_H": 3.4}, "forward at 400 °C": {"log10_per_second": {"HSE06": 7.8, "HISS": 7.5, "r²SCAN": 7.7}, "spread_in_decades": 0.3, "rate_over_that_with_D_for_every_moving_H": 2.2}}, "electrons_in_HSE06": {"gap of amorphous InGaZnO₄, eV": 2.62, "start": {"iao_charges": {"H261": 0.37, "O62": -0.81, "O244": -0.76}}, "top": {"iao_charges": {"H261": 0.34, "O62": -0.81, "O244": -0.79}}, "end": {"iao_charges": {"H261": 0.34, "O62": -0.76, "O244": -0.8}}}, "ends_in_HSE06": {"start": [{"atom": "H261", "bonds_angstrom": {"O244": 0.992}}, {"atom": "O62", "bonds_angstrom": {"In31": 2.079, "Hf169": 2.198, "In38": 2.211, "In35": 2.212}, "bond_angles_degrees": [94.0, 100.7, 108.1, 108.3, 113.1, 130.0]}, {"atom": "O244", "bonds_angstrom": {"H261": 0.992, "Hf149": 2.145, "Hf169": 2.337, "In31": 2.387}, "bond_angles_degrees": [97.7, 98.1, 101.5, 108.9, 113.0, 130.4]}], "end": [{"atom": "H261", "bonds_angstrom": {"O62": 0.994, "Hf169": 2.193}, "bond_angles_degrees": [91.1]}, {"atom": "O62", "bonds_angstrom": {"H261": 0.994, "In31": 2.096, "In35": 2.331}, "bond_angles_degrees": [88.5, 90.9, 120.3]}, {"atom": "O244", "bonds_angstrom": {"Hf149": 2.036, "Hf169": 2.158, "Hf175": 2.31}, "bond_angles_degrees": [100.6, 105.7, 145.9]}]}, "near_atoms_in_HSE06_angstrom": {"start": {"H261": [-0.85, 0.12, -1.67], "O244": [-0.24, 0.23, -0.9], "O62": [-0.21, -0.87, 1.39], "Hf169": [0.86, -1.75, -0.32], "In31": [-1.88, 0.22, 0.82], "Hf149": [0.44, 2.26, -0.84], "O186": [2.39, -0.69, 0.6], "O207": [-1.32, 2.42, 0.39], "In35": [1.18, 0.48, 2.45], "O238": [1.45, 1.98, 1.07], "O86": [-0.72, -2.8, -1.1], "O111": [-3.06, -0.46, -0.88], "O208": [1.4, -1.46, -2.48], "O98": [0.7, -3.39, 1.01], "O205": [-1.51, -0.43, -3.1], "O256": [2.44, 2.15, -1.19], "O183": [0.38, 1.97, -2.84], "Hf175": [0.66, 0.09, -3.71], "O234": [-0.46, 1.35, 3.44], "In38": [-0.01, -2.5, 2.88], "Hf157": [-2.14, -2.19, -2.34], "O134": [1.75, -1.33, 3.36], "O203": [-1.71, -1.27, 3.76], "O99": [1.84, 4.83, -0.1], "Zn53": [3.33, -4.13, 0.44], "O67": [4.79, -2.73, -0.46], "In39": [-5.18, 4.09, 1.47], "O204": [4.55, 5.48, -0.16]}, "top, those over 0.1 Å from the start": {"H261": [0.0, 0.0, 0.0], "O244": [0.32, 0.23, -1.1], "O62": [-0.27, -0.56, 1.05], "Hf169": [0.99, -1.79, -0.5], "In31": [-2.12, 0.35, 0.84], "O238": [1.55, 2.02, 1.07], "O208": [1.41, -1.68, -2.65], "O98": [0.68, -3.29, 0.99], "O183": [0.39, 2.11, -2.89], "Hf175": [0.54, 0.13, -3.57], "O203": [-1.64, -1.25, 3.56], "O99": [1.82, 5.01, 0.03], "Zn53": [3.14, -4.39, 0.48], "O67": [4.85, -2.71, -0.54], "In39": [-5.05, 3.98, 1.52], "O204": [4.52, 5.54, -0.32]}, "end, those over 0.1 Å from the start": {"H261": [0.02, 0.04, 0.29], "O244": [0.38, 0.21, -1.24], "O62": [-0.31, -0.48, 1.07], "Hf169": [0.98, -1.74, -0.55], "In31": [-2.19, 0.41, 0.8], "Hf149": [0.5, 2.22, -0.92], "O186": [2.34, -0.69, 0.7], "O207": [-1.25, 2.34, 0.35], "In35": [1.28, 0.51, 2.45], "O238": [1.55, 2.0, 1.05], "O208": [1.43, -1.72, -2.69], "O98": [0.66, -3.24, 0.99], "O256": [2.48, 2.25, -1.19], "O183": [0.38, 2.14, -2.93], "Hf175": [0.53, 0.14, -3.54], "O203": [-1.61, -1.26, 3.53], "O99": [1.81, 5.04, 0.04], "Zn53": [3.14, -4.38, 0.47], "In39": [-5.03, 3.95, 1.52], "O204": [4.53, 5.55, -0.34]}}, "run_times": ["r²SCAN relaxation in our DFT code (260 atoms): 120 s on 16 vCPUs (AMD EPYC).", "r²SCAN single point with a search for lower states in our DFT code, 4 runs (260 to 261 atoms): 162 to 179 s each on 32 vCPUs (AMD EPYC).", "sketches of the reaction's routes from a model of springs: 4 s on 2 vCPUs (AMD EPYC).", "searches for saddles and their ends with a learned potential, and not DFT (261 atoms): 34 s on one shared H100.", "r²SCAN single point in our DFT code, 4 runs (261 atoms): 68 to 92 s each on 16 vCPUs (AMD EPYC).", "r²SCAN relaxation of a reaction's end in our DFT code, 8 runs (261 atoms): 150 to 218 s each on 16 vCPUs (AMD EPYC).", "r²SCAN elastic band in our DFT code (261 atoms): 723 s on 32 vCPUs (AMD EPYC).", "HSE06 relaxation in our DFT code (260 atoms): 395 s on 32 vCPUs (AMD EPYC).", "HSE06 single point with a search for lower states in our DFT code, 2 runs (260 to 261 atoms): 64 to 70 s each on one H100.", "HSE06 relaxation of a reaction's end in our DFT code, 2 runs (261 atoms): 27 s each on one H100.", "HSE06 elastic band in our DFT code (261 atoms): 133 s on one H200.", "HSE06 single point with a search for lower states in our DFT code, 2 runs (261 atoms): 60 to 62 s each on one H200.", "HISS single point with a search for lower states in our DFT code, 3 runs (260 to 261 atoms): 87 to 99 s each on one H200.", "HISS single point with a search for lower states in our DFT code (261 atoms): 99 s on one H100.", "r²SCAN displacements of hydrogen in our DFT code, 3 runs (261 atoms): 314 to 528 s each on 16 vCPUs (AMD EPYC, Intel Xeon)."]}